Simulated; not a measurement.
{"property": "migration barrier of a dopant or an impurity", "host": "GaP", "host_structure": "zinc-blende", "guest": "As", "defect": "interstitial As", "charge": 1, "unpaired_electrons": 0, "choice_of_charge": "A rough first look in r²SCAN tried the charges +3, +1, 0 and −1. This one was taken as the lowest of those over part of the gap. It needn't be the stable one at a given Fermi level.", "definition": "The highest point of the lowest path that was found on which the guest can travel without end in at least one direction, counted from the defect's lowest form (a form is a relaxed local minimum), at a fixed charge and spin. As for diffusion in equilibrium, the path needn't pass through that form, though a guest that starts there has to get out of it first. The guest may take a host atom's site while that atom stays beside it (within 3.3 Å for the lowest form, unless the path has a lower one, and about 4.7 Å on the way, or 0.3 Å more in the larger cell). It leaves out the energy to form the defect, and any trapping at others.", "method": "Plane-wave PAW DFT in our DFT code, on the host's r²SCAN lattice, with the supercell fixed and all atoms free. Forms were relaxed from many starts and joined by climbing-image elastic bands, in r²SCAN at 420 eV, in 64 sites with 2×2×2 k-points. The search then went on from its low forms and hops in 216 sites with one mean-value k-point. In all it took 177 relaxations and 134 bands in r²SCAN. r²SCAN's barrier is from single points on the deciding structures, at 520 eV with 2×2×2 k-points. HSE06's adds to each of those the change from r²SCAN to HSE06 in the 64-site cell, where both relaxed the forms and the bands. HSE06 had no search of its own. The barrier has no spin polarisation. Single points at 420 eV, with the searches' k-points, then tested the lowest form and the highest saddle against r²SCAN's triplet and, if that lay under 2.5 eV above, against a start with opposite spins. Warnings about magnetism can come from those. A charged cell has a uniform background, and no correction, which would nearly cancel in a barrier. There is no zero-point, thermal, spin–orbit or added dispersion term.", "known_errors": "Against measured barriers of interstitials, r²SCAN missed 13 in covalent semiconductors, mostly silicon, by 0.11 eV on average (at worst 0.75 too low); 5 of H, Li and He in TiO₂, SnO₂ and In₂O₃ by 0.42 eV on average (at worst 1.15 too low); and 10 loosely measured ones, most in nitrides, by 0.43 eV on average (at worst 1.15 too low). HSE06 did about as well. None was of a halogen or in HfO₂, ZrO₂ or Al₂O₃, and a measured barrier can include trapping or be along a harder direction. The search can miss a lower form or path. A second one, with other random starts and twice the effort, moved 3 of 97 barriers by over 0.1 eV. VASP, on the same structures, came within 0.02 eV of 18 r²SCAN barriers of closed-shell defects in hosts with a gap, on average, and 0.11 at worst.", "migration_barrier_eV": {"r2SCAN": 0.85, "HSE06": 0.89}, "r2SCAN_barrier_is_for_travel": "in all three dimensions", "directions": {"about": "These are r²SCAN's as relaxed, and those by extent count from form A. Directions and planes are in the conventional cell, and stand for their equivalents, which together may span more dimensions than one path does. All but the lowest had a lighter search, and so are upper bounds.", "r2SCAN_barriers_by_extent_of_travel_eV": {"in all three dimensions": 0.86}, "if_it_never_rests_on_a_host_site": {"r2SCAN_barrier_eV": 0.61, "from_a_form_whose_r2SCAN_energy_is_eV": 0.25, "which_is": "As between the sites. Nearest to the guest are 1 Ga at 2.29 Å and 2 P at 2.31 Å."}}, "path": {"about": "Structures and energies here are r²SCAN's as relaxed, before the final single points, and energies count from form A. A letter stands for all of a form's copies by symmetry, and a hop may be taken either way. Up to five of the lowest forms are listed, with those on the path. Other atoms than those named may lie well off their sites.", "forms": {"A": {"r2SCAN_energy_eV": 0.0, "is": "As on a site of P, with a displaced P atom 3.2 Å from it. Nearest to the guest are 4 Ga at 2.42 to 2.44 Å."}, "B": {"r2SCAN_energy_eV": 0.05, "is": "As on a site of P, with a displaced P atom 2.3 Å from it. Nearest to the guest are 1 P at 2.32 Å and 3 Ga at 2.41 to 2.51 Å."}, "C": {"r2SCAN_energy_eV": 0.12, "is": "As 0.5 Å from a site of P, with a displaced P atom 3.3 Å from it. Nearest to the guest are 4 Ga at 2.33 to 2.47 Å."}, "D": {"r2SCAN_energy_eV": 0.25, "is": "As between the sites. Nearest to the guest are 1 Ga at 2.29 Å and 2 P at 2.31 Å."}, "E": {"r2SCAN_energy_eV": 0.8, "is": "As between the sites. Nearest to the guest are 3 P at 2.38 to 2.41 Å and 3 Ga at 2.54 to 2.56 Å."}}, "hops": [{"hop": 1, "between": ["D", "D"], "largest_moves": "As by 1.6 Å", "r2SCAN_energies_along_it_eV": [0.26, 0.59, 0.79, 0.86, 0.86, 0.78, 0.5, 0.26], "is_the_highest": true}, {"hop": 2, "between": ["D", "D"], "largest_moves": "Ga by 1.5 Å and As by 0.8 Å", "r2SCAN_energies_along_it_eV": [0.26, 0.52, 0.84, 0.68, 0.37, 0.26]}, {"hop": 3, "between": ["D", "D"], "largest_moves": "As by 1.4 Å", "r2SCAN_energies_along_it_eV": [0.26, 0.56, 0.73, 0.81, 0.72, 0.41, 0.25]}], "a_sequence_of_hops_that_repeats": [1, 2, 3], "at_the_highest_saddle": "Nearest to the guest are 1 P at 2.18 Å, 1 Ga at 2.38 Å and 1 Ga at 2.68 Å.", "r2SCAN_top_of_the_lowest_path_found_that_passes_through_A_as_relaxed_eV": 0.89}, "r2SCAN_as_relaxed_by_sites_in_the_supercell_eV": {"64": 0.83, "216": 0.86, "64, for the larger cell's form and saddle": 0.83}, "structures": {"about": "The cells are the host's r²SCAN ones. The atoms are those within 4.5 Å of the guest, in Å from it, as r²SCAN relaxed them. The saddle needn't lie beside the lowest form.", "space_group": "F-43m (216)", "conventional_cell_ang": [[5.451, 0.0, 0.0], [0.0, 5.451, 0.0], [0.0, 0.0, 5.451]], "supercell_ang": [[0.0, -16.353, 0.0], [-16.353, 0.0, 0.0], [0.0, 0.0, -16.353]], "lowest_form": ["As 0.00 0.00 0.00", "Ga 1.41 1.41 1.37", "Ga -1.41 -1.41 1.37", "Ga -1.43 1.50 -1.30", "Ga 1.49 -1.42 -1.31", "P -0.84 -0.82 -3.00", "P 0.00 -2.80 -2.54", "P -2.82 0.01 -2.52", "P 2.75 -0.01 2.68", "P -0.01 2.75 2.68", "P 2.72 2.72 -0.07", "P -0.01 -2.76 2.68", "P -2.76 -0.01 2.68", "P -0.05 2.70 -2.80", "P 2.70 -0.05 -2.80", "P -2.78 -2.78 0.01", "P 2.80 -2.79 0.02", "P -2.79 2.81 0.02", "Ga -1.38 1.36 4.01", "Ga 1.36 -1.38 4.01"], "highest_saddle": ["As 0.00 0.00 0.00", "P -0.04 1.40 -1.66", "Ga -2.15 -0.73 0.71", "Ga 1.02 2.44 0.46", "Ga 1.08 -0.60 -2.60", "P -0.58 -2.08 1.91", "P 2.20 0.83 1.77", "P 2.22 -1.93 -1.01", "Ga 0.80 -0.58 3.15", "Ga 0.82 -3.29 0.40", "Ga 3.57 -0.53 0.36", "P -3.27 -1.91 -0.96", "P -3.35 0.86 1.84", "Ga -2.01 2.35 -2.48", "P -0.55 3.58 1.74", "P -0.52 -1.88 -3.73", "Ga -1.89 2.19 3.13", "Ga -1.86 -3.24 -2.32", "P 2.29 3.65 -1.05"]}, "warnings_in_any_run_including_those_set_aside": {"cutoff_below_recommended": "The cutoff of 420 eV is below the recommended 500 eV.", "neb_end_point": "The first end point has a residual force of 0.0544 eV/Å, so the barrier from this end point is underestimated.", "barrier_in_doubt": "The path is highest at an end point, so it has no barrier, to the accuracy of force_tolerance.", "lost_moment": "An atom or the cell lost its initial magnetic moment."}, "run_times": ["a first look at one charge, with several r²SCAN relaxations side by side, in our DFT code (65 atoms): 560 s on 16 vCPUs (AMD EPYC).", "a stretch of the search, which is many r²SCAN relaxations and elastic bands, in our DFT code, 13 runs (65 to 217 atoms): 433 to 7,309 s each on 16 vCPUs (AMD EPYC).", "r²SCAN single point, in our DFT code, 2 runs (65 atoms): 57 to 59 s each on 16 vCPUs (AMD EPYC).", "r²SCAN single point, at the higher cutoff and on the finer mesh, in our DFT code, 8 runs (217 atoms): 238 to 421 s each on 16 vCPUs (AMD EPYC).", "relaxations in r²SCAN and then in HSE06, in our DFT code, 3 runs (65 atoms): 204 to 302 s each on 16 vCPUs (AMD EPYC).", "elastic bands in r²SCAN and then in HSE06, with their ends' relaxations, in our DFT code, 5 runs (65 atoms): 897 to 1,906 s each on 16 vCPUs (AMD EPYC).", "HSE06 single point, in our DFT code (65 atoms): 153 s on 16 vCPUs (AMD EPYC).", "r²SCAN single points that test a closed shell against spin-polarised states, in our DFT code (217 atoms): 834 s on 16 vCPUs (AMD EPYC).", "r²SCAN and HSE06 single points that test a closed shell against spin-polarised states, in our DFT code, 2 runs (65 atoms): 798 to 1,136 s each on 16 vCPUs (AMD EPYC)."]}